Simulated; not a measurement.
{"step": "SiI3OH* → SiI3* + OH*", "face": "tetragonal MoSi₂(112)", "about": "Part of a network of reactions for the thermal atomic layer deposition of MoSi2 on itself. The slab was cut from the crystal at rev-vdW-DF2's lattice (a = 3.215, c = 7.867 Å), and is 8.3 Å thick, with its lowest 57% of atoms held and Si outermost. In rev-vdW-DF2 it had the lowest surface energy of 19 endings of 9 low-index faces that aren't polar, each in its smallest cell, at chemical potentials midway between those of the film's equilibria with its two neighbouring solids. In rev-vdW-DF2's tests of this slab with Cl, CO and an adatom, a finer k-mesh than the energies' moved an energy of adsorption by up to 0.02 eV (1.8%), a wider cell (where the site was the same) by 0.03 eV (2.3%), and more held layers by 0.09 eV (7.4%), where the percentages are of those energies' mean size. Its outer atoms shift off their symmetric places, in patterns that lie within 0.02 eV a cell of one another. The film is taken to be this form of the crystal, though it may grow in another, or be amorphous.", "method": "Plane-wave PAW DFT in our DFT code. rev-vdW-DF2 made the structures and vibrations, from starts that learned potentials proposed, and r²SCAN+rVV10, optB88-vdW and RPBE are single points on those structures. optB88-vdW is close kin to rev-vdW-DF2, so their agreement shows little, and RPBE has no dispersion, so it binds large fragments too weakly. A star marks what is adsorbed. Each fragment is alone in its cell on a clean face, where a film that grows is crowded and rough. Energies are electronic, with no zero-point energy unless they say so. The slab is Mo24Si60, with its lowest 48 atoms held, in a cell of 1.24 nm² by 27.5 Å, with a dipole correction. Its k-mesh is 2×2 shifted for structures and 3×3 for energies, which are extrapolated from a Gaussian smearing of 0.2 eV. Each energy had a search for lower electronic states. rev-vdW-DF2's also tested for a magnet, and the other methods have spin only where it found one. Wavenumbers are with the slab held still, so by the reduced mass the stretch of a bond to one of its atoms is too low, by up to about half where that atom is much the lighter. Reactants and products are each at their lowest found, and apart, from runs that aren't among those timed here. For a metal complex that any cycle doses, a whole silane, H2, O2, O3 and N2O, that is only among the forms in which it lands from the gas. Free molecules and solids were relaxed in rev-vdW-DF2 too, in cells and meshes of their own, and each method has one cutoff for them and the slab. Atoms count as bonded within 1.22 times the sum of their covalent radii plus 0.1 Å, and hollows of different stacking aren't told apart.", "search": "The learned potential PET-MAD began 36 scans and 80 guesses with the bonds half made, and refined the lowest. Another learned potential climbed from 32 copies of the lowest tops. DFT tried 2 of the lowest paths, and a lower one may exist. Moves between sites and conformers are taken to be faster than the step. One calculator jumped between all these structures, which is the likely cause of any warning on its trajectory's energy.", "known_errors": ["Against 15 barriers of small molecules on Ru, Rh, Ir and NiAl, derived from measurements (three are those of functionals that match molecular beams, one of them RPBE), the mean absolute error was 0.41 eV (46% of the mean size) in rev-vdW-DF2, 0.50 (55%) in r²SCAN+rVV10, 0.35 (39%) in optB88-vdW and 0.16 (18%) in RPBE. On average rev-vdW-DF2 put the 7 from the gas 0.56 eV (77%) too low, the 5 splittings on the surface 0.29 eV (31%) too low and the 3 recombinations 0.28 eV (22%) too high. In rev-vdW-DF2, 29 differences between them of over 0.2 eV (0.87 on average) were 58% off, and 86% had the right sign. So rev-vdW-DF2 missed our pass mark (0.2 eV and 25%, with differences under 50% off and 85% right in sign). RPBE met it. Trends between faces are barely tested. No measured case had a halogen, a precursor or a large ligand, or was on Mo or a silicide.", "A random 162 steps were searched again on PET-MAD alone, about three times as hard and from another seed. In rev-vdW-DF2 its top was over 0.1 eV lower (about 14% of a typical barrier) in 24, and that much higher in 11. Only 10 of the lower ones were converged saddles that lead to the products, and those were at most 0.5 eV lower.", "As a test of the program alone, VASP made r²SCAN+rVV10 single points on the same structures for 1099 steps of smaller fragments without spin. Its barriers differed from our DFT code's by a mean 0.004 eV (0.6% of their mean size), and by at most 0.03."], "outcome": "On the lowest proposed path DFT couldn't converge this step's saddle, so the barrier is only an estimate, which may be too high or too low. The top is no stationary point: DFT relaxed it with its reacting coordinates held where PET-MAD's path was highest, and with springs on any other bond within the adsorbate that was about to part. Its distances from the slab were held too, as a first relaxation slid away from that point or was otherwise unsound. ", "reaction_energy_eV": {"rev-vdW-DF2": -1.27, "r²SCAN+rVV10": -1.34, "optB88-vdW": -1.3, "RPBE": -1.2, "range": "0.14 eV, 11% of their mean size (0.07 eV without RPBE)", "signs": "agree"}, "in_rev-vdW-DF2": {"apart": {"SiI3OH*": "I to 1 Si", "SiI3*": "Si to 1 Si", "OH*": "O to 1 Si"}, "at_the_top": {"bonds_to_the_slab_Å": {"O1–Si(s)": [1.74], "I6–Si(s)": [2.51]}, "own_bonds_Å": {"O1–H2": 0.98, "O1–Si3": 2.2, "Si3–I4": 2.58, "Si3–I5": 2.63, "Si3–I6": 3.01}, "bader_charge_e": -1.12, "bader_charges_e": {"O1": -1.41, "H2": 0.58, "Si3": 0.94, "I4": -0.44, "I5": -0.4, "I6": -0.39}, "work_function_eV": {"clean": 4.58, "with_it": 5.16}, "largest_move_of_a_slab_atom_Å": 0.14, "wavenumbers_cm-1": "17i 11i 11 22 29 35 41 78 94 132 159 188 253 302 313 487 960 3521", "structure_Å": "O1 0.00 0.00 1.87; H2 -0.87 -0.17 2.30; Si3 1.31 0.00 3.64; I4 -0.75 0.54 5.10; I5 2.39 2.35 3.18; I6 2.67 -2.42 2.46; Si(s) -0.02 0.00 0.13; Si(s) 3.08 -3.15 0.09"}}, "notes": ["SiI3OH* is taken as it lands from the gas, with no full bond from its Si to the slab. A form with one may be much lower, and may be the one in which it lands on another face.", "Past the top further bonds part, to give SiI2* + OH* + I*, so the path doesn't end at the equation's products, and any backward rate follows only from detailed balance.", "In RPBE the reactant lies above the free molecule at this structure, so that method's rates here mean little."], "run_times": ["a search for a fragment's poses with the learned potential PET-MAD (90 atoms): 961 s on 16 vCPUs (Intel Xeon).", "a search for a step's saddles with the learned potential PET-MAD (90 atoms): 4,783 s on 16 vCPUs (Intel Xeon).", "rev-vdW-DF2 search for a saddle and its ends in our DFT code, with the learned potential PET-MAD choosing the steps (90 atoms): 4,073 s on 16 vCPUs (AMD EPYC).", "rev-vdW-DF2 relaxation of a slab in our DFT code (84 atoms): 23 s on 16 vCPUs (AMD EPYC).", "rev-vdW-DF2 single point on a slab in our DFT code, with a search for lower electronic states, 3 runs (84 to 90 atoms): 18 to 262 s each on 16 vCPUs (AMD EPYC).", "r²SCAN+rVV10 single point on a slab in our DFT code, with a search for lower electronic states, 2 runs (84 to 90 atoms): 123 to 187 s each on 16 vCPUs (AMD EPYC, Intel Xeon).", "optB88-vdW single point on a slab in our DFT code, with a search for lower electronic states, 2 runs (84 to 90 atoms): 34 to 83 s each on 16 vCPUs (AMD EPYC, Intel Xeon).", "RPBE single point on a slab in our DFT code, with a search for lower electronic states, 2 runs (84 to 90 atoms): 23 to 31 s each on 16 vCPUs (AMD EPYC).", "searches for saddles and their ends with a learned potential, and not DFT (90 atoms): 11 s on one shared H100.", "rev-vdW-DF2 relaxation of a held top in our DFT code, with the learned potential PET-MAD choosing the steps (90 atoms): 127 s on 16 vCPUs (AMD EPYC).", "rev-vdW-DF2 force constants of an adsorbate by finite differences in our DFT code (90 atoms): 533 s on 16 vCPUs (AMD EPYC)."]}